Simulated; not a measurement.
{"formula": "BaRuO3", "space_group": "R-3m", "property": "a calculation that gave no result", "of": "the optical frequencies, with the atoms that move in each", "method": {"name": "lattice dynamics at Γ, starting from the crystal as relaxed in vdW-DF2", "program": "VASP 6.6.1", "in_general": "The harmonic frequencies at the zone centre of the primitive cell are calculated in the ground state's own method and magnetic order, for a metal or an insulator. They leave out the longitudinal shift, anharmonicity and the rest of the zone, so they can't show that a crystal is stable. Against 15 or more crystals' measurements, r²SCAN's and HSE06's highest frequency was typically 2 or 3% off, more if soft. Our DFT code gives the force constants, or VASP the forces on displaced atoms, from which our own scripts take them. The scripts impose the crystal's symmetry and the acoustic sum rule, and find the modes."}, "notes": ["Its times may leave out other runs that it had begun."], "structure": {"cell": {"a": 5.917, "c": 22.29}, "sites": [["Ba", "3a", 0, 0, 0], ["Ba", "6c", 0, 0, 0.2186], ["Ru", "3b", 0, 0, 0.5], ["Ru", "6c", 0, 0, 0.3831], ["O", "9e", 0.5, 0, 0], ["O", "18h", 0.1555, 0.8445, 0.5591]], "relaxed_in": "vdW-DF2", "starting_structure": "a calculated one from the Materials Project"}, "notes_on_the_results": {"notes": ["VASP's forces in the displaced cells contradict one another, since two force constants that have to be equal differ by 3.5 eV/Å²."]}, "run_times": {"this_calculation": ["VASP, vdW-DF2 forces in one displaced cell for Γ phonons, 24 runs (15 atoms, 500 k-points, spin-polarised): 27 min to 3.0 h each on 16 vCPUs, summing to 24 h."]}}